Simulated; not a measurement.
{"formula": "WTe2", "space_group": "Pmn2_1", "property": "relaxed structure and ground state", "method": {"name": "r²SCAN+D3", "program": "dft", "in_general": "The crystal is relaxed with density functional theory in a plane-wave PAW code, using r²SCAN+D3, with spin. That is r²SCAN, a meta-GGA functional, with the D3(BJ) correction for dispersion forces. DFT starts from a learned potential's guess (PET-MAD or PET-OMat) where that lies near the starting structure, and from the starting structure too where the guess goes far. A few collinear magnetic orders are tried wherever a moment survives, and the relaxation keeps the starting symmetry unless such an order lowers it. All this is at 0 K, for perfectly ordered crystals, without zero-point energy, spin–orbit coupling or a Hubbard U. D3 adds an attraction between pairs of atoms, whose strength goes by their elements and their numbers of neighbours. It is used with Becke–Johnson damping and without its three-body term. D4 has one, but its pair terms differ too, since they depend on charges and have other fitted numbers. In the binding between layers, chains or molecules, that difference outweighed the triples in about half of 38 crystals that we compared. For some elements the pairs' strength can change abruptly with the number of neighbours, which put steps of up to 75 meV per atom in the energies of their measured crystals as we scaled the cells. Such steps turned up with Cr, Mn, Fe, Co, Ni, Ge, Mo, Tc, Ru, Pd, In, Sn, W, Re, Tl and Pb, though seldom with some of them."}, "notes": ["The dispersion term of r²SCAN+D3 can change abruptly with an atom's number of neighbours. As we scaled measured crystals' cells, this put steps of up to 8 meV per atom in the energies of some with W. We didn't check this crystal or its elements' references for such a step. One could make its cell and energy wrong."], "structure": {"cell": {"a": 3.498, "b": 6.275, "c": 14.269}, "sites": [["W", "2a", 0, 0.0534, 0], ["W", "2a", 0, 0.591, 0.4851], ["Te", "2a", 0, 0.1951, 0.3907], ["Te", "2a", 0, 0.3114, 0.8471], ["Te", "2a", 0, 0.6573, 0.0943], ["Te", "2a", 0, 0.8481, 0.6381]], "relaxed_in": "r²SCAN+D3", "starting_structure": "a calculated one from the Materials Project", "before_relaxation": {"space_group": "Pmn2_1", "cell": {"a": 3.519, "b": 6.302, "c": 15.006}, "sites": [["W", "2a", 0, 0.044, 0], ["W", "2a", 0, 0.6004, 0.4856], ["Te", "2a", 0, 0.2042, 0.3955], ["Te", "2a", 0, 0.3027, 0.8545], ["Te", "2a", 0, 0.648, 0.0901], ["Te", "2a", 0, 0.8577, 0.6312]]}}, "values": {"volume_Å3_per_atom": 26.1, "density_g_per_cm3": 9.31, "formation_energy_eV_per_atom": -0.114, "band_gap_eV": 0.0, "magnetic_order": "none"}, "notes_on_the_results": {"notes": ["Relaxed WTe₂: space group Pmn2_1, 12 atoms in the primitive cell, 26.10 Å³ per atom, 9.31 g/cm³", "Neighbours: W1 has 6 Te at 2.71 to 2.83 Å and 4 W (2 at 2.84 and 2 at 3.50 Å) [WTe₆ octahedron, angles 77 to 117°]. W2 has 6 Te at 2.70 to 2.83 Å and 4 W (2 at 2.84 and 2 at 3.50 Å) [WTe₆ octahedron, angles 77 to 117°]. Te1 has 3 W (2 at 2.81 and 1 at 2.83 Å). Te2 has 3 W (2 at 2.70 and 1 at 2.72 Å). Te3 has 3 W (2 at 2.81 and 1 at 2.83 Å). Te4 has 3 W at 2.71 Å.", "The strongest bonds, judged by their lengths, form layers, and the shortest contact between those is Te–Te at 4.01 Å.", "Formation energy: −0.114 eV per atom, from bcc W (space group Im-3m) and trigonal Te (space group P3_121).", "Magnetism: no moments. No lower state came from starting with parallel spins.", "Band gap (r²SCAN+D3): none, as the valence and conduction bands overlap, by at least 0.14 eV. The density of states at the Fermi level, averaged over about 0.1 eV, is 0.14 per eV per atom."]}, "run_times": {"this_calculation": ["r²SCAN+D3 single point, 4 runs (12 atoms): from 18 s (108 k-points, light settings) to 35 s (108 k-points, spin-polarised, light settings) on 4 vCPUs (AMD EPYC), summing to 1.8 min.", "r²SCAN+D3 relaxation, 3 runs (12 atoms): from 22 s (140 k-points, 7 steps) to 79 s (120 k-points, 10 steps) on 16 vCPUs, summing to 2.0 min.", "r²SCAN+D3 single point with band energies, 2 runs (12 atoms, 144 k-points): 23 s (bands at 158 k-points) and 42 s (bands at 449 k-points) on 16 vCPUs (AMD EPYC).", "r²SCAN+D3 single point with band energies, 2 runs (12 atoms, 144 k-points, bands at 27 k-points): 28 to 31 s each on 4 vCPUs (AMD EPYC).", "s-dftd3, D3 dispersion energies at several volumes (12 atoms): 1 s on 4 vCPUs (AMD EPYC).", "Together these used 61 vCPU-minutes."]}}